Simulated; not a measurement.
{"formula": "Ca5SnSe6", "space_group": "C2/m", "property": "band gap under pressure", "method": {"name": "r²SCAN+rVV10, from cells of slightly less and more volume with the shape and atoms relaxed, at 0 K", "program": "dft", "known_error": "In our tests of r²SCAN on nine mostly stiff crystals without moments, the gap's dE/d ln V was on average 1.0 eV from the measured one and its dE/dP 7 meV per GPa, though a soft crystal's error per GPa can be many times that."}, "notes": ["The slopes leave out spin–orbit coupling, which can change them.", "The remaining notes are on the crystal's structure and ground state.", "The gap in r²SCAN+rVV10 is typically 20 to 30% too narrow, by our tests."], "structure": {"cell": {"a": 7.272, "b": 12.596, "c": 7.268, "beta": 109.49}, "sites": [["Ca", "2a", 0, 0, 0], ["Ca", "4g", 0, 0.3353, 0], ["Ca", "4h", 0, 0.1672, 0.5], ["Sn", "2d", 0, 0.5, 0.5], ["Se", "4i", 0.2464, 0, 0.7521], ["Se", "8j", 0.2471, 0.1687, 0.2476]], "relaxed_in": "r²SCAN+rVV10", "starting_structure": "a calculated one from the Alexandria database"}, "values": {"gap_slope_with_pressure_meV_per_GPa": -77.1, "gap_slope_with_log_volume_eV": 4.16, "least_direct_gap_slope_with_log_volume_eV": 3.92, "hydrostatic_bulk_modulus_GPa": 54.0}, "ground_state": {"method": "r²SCAN+rVV10", "program": "dft", "energy_above_hull_meV_per_atom": 26, "band_gap_eV": 2.11, "band_gap_with_spin_orbit_eV": 2.1, "magnetic_order": "none"}, "notes_on_the_results": {"notes": ["With 2% less and more volume (steps of 0.02 in ln V), and the shape and atoms relaxed, the pressure changes by +1.12 and −1.04 GPa, which is a bulk modulus of 54.0 GPa. Each 1% of volume changes a by 0.33%, b by 0.34% and c by 0.33%, and the angles too.", "The r²SCAN+rVV10 gap changes by −84 meV when squeezed and by +82 meV when stretched, so dE/d ln V is 4.16 eV and dE/dP is −77.1 meV per GPa.", "The least direct gap changes by −79 meV when squeezed and by +77 meV when stretched, so its dE/d ln V is 3.92 eV and its dE/dP is −72.6 meV per GPa."]}, "run_times": {"this_property": ["r²SCAN+rVV10 relaxation in a fixed cell, 7 runs (12 atoms, 5×5×5 k-mesh): from 11 s (1 step) to 20 s (3 steps) on 16 vCPUs (AMD EPYC), summing to 94 s.", "r²SCAN+rVV10 single point with band energies, 2 runs (12 atoms, 36 k-points, bands at 27 k-points): 17 to 19 s each on 4 vCPUs (AMD EPYC).", "r²SCAN+rVV10 single point with band energies (12 atoms, 36 k-points, bands at 27 k-points): 8 s on 16 vCPUs (AMD EPYC).", "Together these used 30 vCPU-minutes."]}}